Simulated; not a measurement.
{"formula": "MgMnGe", "space_group": "P4/nmm", "property": "vacancy", "of": {"defect": "Mn vacancy", "charge": 0}, "method": {"name": "r²SCAN supercell, relaxed in a fixed cell", "program": "dft", "known_error": "In 25 pure metals the vacancy's energy was 0.3 eV from the measured one on average and up to 1.1 eV off; no alloy or metallic compound was checked, and of magnetic compounds only two oxides, whose O vacancies were 0.3 and 0.9 eV too high."}, "notes": ["It is in an antiferromagnetic supercell of 48 atoms that repeats every 10.4 Å.", "In the compound the chemical potential of Mn is at most its element's, and wherever it is lower, the vacancy costs less by as much.", "The remaining notes are on the crystal's structure and ground state.", "r²SCAN can give a metal moments that are too large, or that the real one lacks, and can choose the wrong order.", "r²SCAN's large moments on Mn made several metals' volumes over 5% too large in our tests."], "structure": {"origin_choice": 2, "cell": {"a": 4.012, "c": 6.538}, "sites": [["Mg", "2c", 0.25, 0.25, 0.3377], ["Mn", "2a", 0.75, 0.25, 0], ["Ge", "2c", 0.25, 0.25, 0.7556]], "relaxed_in": "r²SCAN", "starting_structure": "a measured one from the Crystallography Open Database"}, "values": {"formation_energy_with_its_atom_put_in_its_element_eV": 1.37, "the_same_with_no_atom_moved_eV": 1.49, "element_as": "antiferromagnetic δ-Mn (space group Im-3m, lower in r²SCAN than its usual form)", "change_of_net_moment_muB": 3.7}, "ground_state": {"method": "r²SCAN", "program": "dft", "energy_above_hull_meV_per_atom": 0, "magnetic_order": "antiferromagnetic"}, "notes_on_the_results": {"notes": ["Relaxing moves the nearest atoms: 4 Ge by 0.03 Å inwards; 4 Mn by 0.01 Å outwards; 4 Mg by 0.12 Å inwards.", "A learned potential (PET-OMat) gave DFT its first guess, and found no other low minimum by pushing the atoms around this vacancy."]}, "run_times": {"this_property": ["The learned potential PET-OMat, relaxations of a supercell with a vacancy (47 atoms, 1 defect position): 20 s on 16 vCPUs (AMD EPYC).", "r²SCAN relaxation in a fixed cell, 2 runs (16 k-points, spin-polarised, 4 steps): 29 s (47 atoms) and 54 s (48 atoms) on 16 vCPUs (Intel Xeon).", "r²SCAN single point, 2 runs (6 atoms, spin-polarised): 6 s (128 k-points) and 23 s (1,536 k-points) on 4 vCPUs (AMD EPYC 9R45).", "r²SCAN single point, 2 runs (47 atoms, spin-polarised): 36 s (16 k-points) and 2.7 min (192 k-points) on 16 vCPUs (Intel Xeon).", "Together these used 82 vCPU-minutes.", "Its runs, timed or not, include those on the perfect crystal, but not any shared ones behind its element's energy."]}}